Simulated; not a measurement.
{"step": "Ti(Cp)* → Ti(cyclo[CCHCHCHCH])* + H*", "abbreviations": {"Cp": "cyclopentadienyl, C5H5"}, "face": "Ti₅Si₃(0001)", "about": "Part of a network of reactions for the thermal atomic layer deposition of Ti5Si3 on itself. The slab was cut from the crystal at rev-vdW-DF2's lattice (a = 7.444, c = 5.105 Å), and is 7.7 Å thick, with its lowest 53% of atoms held and Si and Ti outermost. In rev-vdW-DF2 it had the lowest surface energy of 13 endings of 3 low-index faces that aren't polar, each in its smallest cell, at chemical potentials midway between those of the film's equilibria with its two neighbouring solids. It's a magnet in rev-vdW-DF2, with up to 0.3 μB on an atom, and the learned potentials that proposed its structures take no spin. In rev-vdW-DF2's tests of this slab with Cl, CO and an adatom, a finer k-mesh than the energies' moved an energy of adsorption by up to 0.005 eV (0.2%), and more held layers by 0.08 eV (3.8%), where the percentages are of those energies' mean size. The moments lie in the slab's held underside, and the calculated crystal has none. They vary by a few μB a cell with the method and the k-mesh, at little cost in energy. r²SCAN+rVV10 would make the clean slab a stronger magnet, and 10 meV an atom lower than without spin, but that state isn't used.", "method": "Plane-wave PAW DFT in our DFT code. rev-vdW-DF2 made the structures and vibrations, from starts that learned potentials proposed, and r²SCAN+rVV10, optB88-vdW and RPBE are single points on those structures. optB88-vdW is close kin to rev-vdW-DF2, so their agreement shows little, and RPBE has no dispersion, so it binds large fragments too weakly. A star marks what is adsorbed. Each fragment is alone in its cell on a clean face, where a film that grows is crowded and rough. Energies are electronic, with no zero-point energy unless they say so. The slab is Ti54Si36, with its lowest 48 atoms held, in a cell of 1.44 nm² by 25 Å, with a dipole correction. Its k-mesh is 2×2 shifted for structures and 3×3 shifted for energies, which are extrapolated from a Gaussian smearing of 0.2 eV. Each energy had a search for lower electronic states. rev-vdW-DF2's also tested for a magnet, and the other methods have spin only where it found one. Wavenumbers are with the slab held still, so by the reduced mass the stretch of a bond to one of its atoms is too low, by up to about half where that atom is much the lighter. Reactants and products are each at their lowest found, and apart, from runs that aren't among those timed here. Atoms count as bonded within 1.22 times the sum of their covalent radii plus 0.1 Å, and hollows of different stacking aren't told apart.", "search": "The learned potential PET-MAD began 18 scans and 40 guesses with the bonds half made, and refined the lowest, which it also tried at 24 other places. Another learned potential climbed from 32 copies of the lowest tops. DFT tried 1 of the lowest paths, and a lower one may exist. Moves between sites and conformers are taken to be faster than the step. One calculator jumped between all these structures, which is the likely cause of any warning on its trajectory's energy.", "known_errors": ["Against 15 barriers of small molecules on Ru, Rh, Ir and NiAl, derived from measurements (three are those of functionals that match molecular beams, one of them RPBE), the mean absolute error was 0.41 eV (46% of the mean size) in rev-vdW-DF2, 0.50 (55%) in r²SCAN+rVV10, 0.35 (39%) in optB88-vdW and 0.16 (18%) in RPBE. On average rev-vdW-DF2 put the 7 from the gas 0.56 eV (77%) too low, the 5 splittings on the surface 0.29 eV (31%) too low and the 3 recombinations 0.28 eV (22%) too high. In rev-vdW-DF2, 29 differences between them of over 0.2 eV (0.87 on average) were 58% off, and 86% had the right sign. So rev-vdW-DF2 missed our pass mark (0.2 eV and 25%, with differences under 50% off and 85% right in sign). RPBE met it. Trends between faces are barely tested. No measured case had a halogen, a precursor or a large ligand, or was on Mo or a silicide.", "In all 26 whole reactions that were checked against tabulated enthalpies (of metal halides, carbonyls and RuO₄), all four methods put the way from the gaseous precursor to the film too far uphill, by a mean 1.6 to 1.9 eV a molecule (47% to 57% of the mean size). Their spread doesn't show this error, and how it's shared among the steps is unknown.", "A random 162 steps were searched again on PET-MAD alone, about three times as hard and from another seed. In rev-vdW-DF2 its top was over 0.1 eV lower (about 14% of a typical barrier) in 24, and that much higher in 11. Only 10 of the lower ones were converged saddles that lead to the products, and those were at most 0.5 eV lower.", "As a test of the program alone, VASP made r²SCAN+rVV10 single points on the same structures for 1099 steps of smaller fragments without spin. Its barriers differed from our DFT code's by a mean 0.004 eV (0.6% of their mean size), and by at most 0.03."], "outcome": "The top is a saddle that was converged on DFT's forces, with a negative curvature along its mode. DFT relaxations from its two sides gave the structures before and after it. Those could stop at 0.05 eV/Å, so either may be a shelf and no true minimum.", "top_above_the_reactants_eV": {"rev-vdW-DF2": 0.77, "r²SCAN+rVV10": 0.84, "optB88-vdW": 0.88, "RPBE": 1.09, "range": "0.32 eV, 36% of their mean size (0.11 eV without RPBE)"}, "reaction_energy_eV": {"rev-vdW-DF2": -0.74, "r²SCAN+rVV10": -0.78, "optB88-vdW": -0.58, "RPBE": -0.17, "range": "0.61 eV, 107% of their mean size (0.20 eV without RPBE)", "signs": "agree"}, "rates": {"about": "By transition-state theory, at kT/h over the highest in free energy of the top and the two sides, with no tunnelling, diffusion or count of equivalent paths. Where two fragments meet, a constant is per site, and is to be multiplied by both coverages. The adsorbate's atoms vibrate harmonically on a rigid slab, with imaginary modes and those under 50 cm⁻¹ raised to that, which understates the entropy of what is loosely bound.", "°C": [200, 300, 400], "forward": {"rev-vdW-DF2_zero_point_change_to_the_top_eV": -0.18, "rev-vdW-DF2_prefactor_over_the_top_at_300_°C_per_s": "1.3e+12", "log10_rate_constant_per_s": {"rev-vdW-DF2": [5.8, 6.9, 7.7], "r²SCAN+rVV10": [5.1, 6.4, 7.3], "optB88-vdW": [4.6, 6.0, 6.9], "RPBE": [2.4, 4.2, 5.4], "range": [3.4, 2.7, 2.3], "range_without_RPBE": [1.2, 0.9, 0.8]}}, "backward": {"rev-vdW-DF2_zero_point_change_to_the_top_eV": -0.02, "rev-vdW-DF2_prefactor_over_the_top_at_300_°C_per_s": "1.8e+13", "log10_rate_constant_per_s": {"rev-vdW-DF2": [-2.7, 0.2, 2.2], "r²SCAN+rVV10": [-3.8, -0.8, 1.4], "optB88-vdW": [-2.1, 0.6, 2.6], "RPBE": [0.1, 2.4, 4.1], "range": [3.9, 3.2, 2.7], "range_without_RPBE": [1.7, 1.4, 1.2]}}}, "in_rev-vdW-DF2": {"apart": {"Ti(Cp)*": "Ti to 3 Si and 4 Ti", "Ti(cyclo[CCHCHCHCH])*": "Ti to 3 Si and 4 Ti; C to 1 Si and 2 Ti; C to 1 Ti", "H*": "H to 3 Ti"}, "along_the_path": {"before": {"eV_against_the_top_on_the_structures_mesh": -0.79, "parting_C8–H9_Å": 1.09, "bonded": "Ti to 3 Si and 4 Ti"}, "top": {"eV_against_the_top_on_the_structures_mesh": 0.0, "parting_C8–H9_Å": 1.52, "bonded": "Ti to 3 Si and 4 Ti; C to 1 Ti; H to 1 Ti"}, "after": {"eV_against_the_top_on_the_structures_mesh": -1.13, "parting_C8–H9_Å": 2.85, "bonded": "Ti to 3 Si and 4 Ti; C to 1 Ti; H to 3 Ti"}}, "at_the_top": {"bonds_to_the_slab_Å": {"Ti1–Si(s)": [2.63, 2.7, 2.72], "Ti1–Ti(s)": [2.67, 3.05, 3.34, 3.36], "C8–Ti(s)": [2.21], "H9–Ti(s)": [1.87]}, "own_bonds_Å": {"Ti1–C2": 2.4, "Ti1–C4": 2.39, "C2–C4": 1.43, "Ti1–C6": 2.33, "C4–C6": 1.41, "Ti1–C8": 2.26, "C6–C8": 1.45, "Ti1–C10": 2.37, "C2–C10": 1.42, "C8–C10": 1.45}, "bader_charge_e": "not given, as its basins were doubtful", "work_function_eV": {"clean": 4.54, "with_it": 4.19}, "d_band_centre_of_the_bonded_atoms_when_clean_eV": 1.02, "moment_of_the_cell_μB": {"clean": 2.07, "with_it": 4.49}, "largest_move_of_a_slab_atom_Å": 0.26, "wavenumbers_cm-1": "1203i 79 102 122 144 184 211 306 314 389 574 613 644 766 771 817 826 837 863 986 1030 1045 1098 1160 1268 1329 1387 1390 1457 3110 3117 3133 3139", "structure_Å": "Ti1 0.00 0.00 1.37; C2 0.42 -0.83 3.58; H3 1.26 -0.50 4.18; C4 -0.88 -0.25 3.58; H5 -1.21 0.59 4.18; C6 -1.68 -0.97 2.66; H7 -2.73 -0.78 2.45; C8 -0.87 -1.99 2.01; H9 -1.71 -3.05 1.33; C10 0.42 -1.93 2.68; H11 1.26 -2.58 2.49; Ti(s) 0.12 0.19 -1.29; Ti(s) -2.10 2.08 -0.18; Ti(s) 2.75 1.12 -0.20; Ti(s) -0.57 -2.61 -0.09; Si(s) -2.10 -0.54 -0.23; Si(s) 0.41 2.41 0.17; Si(s) 1.86 -1.26 0.01"}}, "doubts": ["Some of these results are doubtful; see the notes after them."], "notes_on_the_results": {"doubts": ["Ti(Cp)* has no spin in r²SCAN+rVV10, which would make the slab a stronger magnet. Its energy includes rev-vdW-DF2's change with spin less the clean slab's, of -0.05 eV.", "Ti(cyclo[CCHCHCHCH])* has no spin in r²SCAN+rVV10, which would make the slab a stronger magnet. Its energy includes rev-vdW-DF2's change with spin less the clean slab's, of -0.02 eV.", "Ti(cyclo[CCHCHCHCH])* had the program's warning on its electronic state: unconfirmed state.", "H* has no spin in r²SCAN+rVV10, which would make the slab a stronger magnet. Its energy includes rev-vdW-DF2's change with spin less the clean slab's, of -0.03 eV.", "H* had the program's warning on its electronic state: changed order, unconfirmed state.", "The top has no spin in r²SCAN+rVV10, which would make the slab a stronger magnet. Its energy includes rev-vdW-DF2's change with spin less the clean slab's, of -0.08 eV."]}, "run_times": ["a search for a fragment's poses with the learned potential PET-MAD (101 atoms): 1,547 s on 16 vCPUs (Intel Xeon).", "a search for a step's saddles with the learned potential PET-MAD (101 atoms): 551 s on 16 vCPUs (Intel Xeon).", "rev-vdW-DF2 search for a saddle and its ends in our DFT code, with the learned potential PET-MAD choosing the steps (101 atoms): 1,978 s on 16 vCPUs (AMD EPYC).", "rev-vdW-DF2 relaxation of a slab in our DFT code (90 atoms): 360 s on 16 vCPUs (AMD EPYC).", "rev-vdW-DF2 single point on a slab in our DFT code, with a search for lower electronic states, 4 runs (90 to 101 atoms): 38 to 9,352 s each on 16 vCPUs (AMD EPYC, Intel Xeon).", "r²SCAN+rVV10 single point on a slab in our DFT code, with a search for lower electronic states, 2 runs (90 to 101 atoms): 189 to 334 s each on 16 vCPUs (AMD EPYC, Intel Xeon).", "optB88-vdW single point on a slab in our DFT code, with a search for lower electronic states (90 atoms): 889 s on 16 vCPUs (AMD EPYC).", "RPBE single point on a slab in our DFT code, with a search for lower electronic states (90 atoms): 1,175 s on 16 vCPUs (AMD EPYC).", "searches for saddles and their ends with a learned potential, and not DFT (101 atoms): 22 s on one shared H100.", "rev-vdW-DF2 single point on a slab in our DFT code, with a search for lower electronic states (101 atoms): 2,476 s on 32 vCPUs (Intel Xeon).", "optB88-vdW single point on a slab in our DFT code, with a search for lower electronic states (101 atoms): 707 s on 32 vCPUs (Intel Xeon).", "RPBE single point on a slab in our DFT code, with a search for lower electronic states (101 atoms): 1,396 s on 32 vCPUs (Intel Xeon).", "rev-vdW-DF2 force constants of an adsorbate by finite differences in our DFT code, 2 runs (101 atoms): 1,309 to 2,008 s each on 16 vCPUs (AMD EPYC, Intel Xeon)."]}